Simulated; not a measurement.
{"formula": "C8H18Cl2N2O2Zn", "space_group": "P-1", "property": "refractive index and optical absorption", "method": {"name": "r²SCAN+rVV10 by independent particles, moved to HSE06's gap, without excitons, local fields, phonons or spin–orbit coupling", "program": "dft", "known_error": "In our tests on three crystals of molecules or rare-gas atoms the refractive index was 6 to 9% too high, partly because their relaxed cells are denser than the measured ones."}, "notes": ["The onsets rest on HSE06's gap, which is too narrow in such crystals, and leave out excitons, which lower a real edge and so take back much of that error, or reverse it. In our two tests, that gap lay 0.3 and 0.4 eV above the measured edge of absorption.", "The remaining notes are on the crystal's structure and ground state.", "In a crystal of molecules, the gap in r²SCAN+rVV10 was typically 35 to 45% narrower than by G₀W₀ in our tests."], "values": {"refractive_index_at_long_wavelengths": 1.61, "electronic_permittivity": 2.6, "refractive_index_at_589_nm": 1.63, "refractive_index_at_589_nm_by_polarisation": {"at 34° from a": 1.6, "at 51° from b": 1.63, "at 43° from b": 1.65}, "birefringence_at_long_wavelengths": 0.055, "birefringence_at_589_nm": 0.057, "abbe_number": 62, "onset_of_direct_absorption_at_1_per_μm_eV": 6.74, "onset_above_band_gap_eV": 0.22, "onset_of_direct_absorption_at_10_per_μm_eV": 7.35, "direct_absorption_at_589_nm_per_μm": 0, "efficiency_of_an_ideal_solar_cell_0.5_μm_thick_by_direct_absorption_percent": 0.0}, "structure": {"cell": {"a": 8.217, "b": 8.155, "c": 9.388, "alpha": 90.32, "beta": 103.83, "gamma": 100.72}, "sites": [["N", "2i", 0.1449, 0.3503, 0.1562], ["N", "2i", 0.1967, 0.8145, 0.7018], ["H", "2i", -0.0104, 0.7984, 0.5175], ["H", "2i", 0.1028, 0.1457, 0.0064], ["H", "2i", 0.0952, 0.0318, 0.7085], ["H", "2i", 0.1068, 0.6351, 0.5249], ["H", "2i", 0.1669, 0.4317, 0.077], ["H", "2i", 0.1581, 0.0993, 0.1953], ["H", "2i", 0.1659, 0.8396, 0.3338], ["H", "2i", 0.237, 0.5449, 0.3188], ["H", "2i", 0.238, 0.3389, 0.3832], ["H", "2i", 0.2871, 0.0298, 0.8438], ["H", "2i", 0.3163, 0.7845, 0.7217], ["H", "2i", 0.3327, 0.2235, 0.6432], ["H", "2i", 0.3525, 0.8336, 0.4755], ["H", "2i", 0.399, 0.2974, 0.0264], ["H", "2i", 0.4042, 0.0921, 0.0905], ["H", "2i", 0.4531, 0.0609, 0.6564], ["H", "2i", 0.475, 0.5246, 0.2044], ["H", "2i", 0.4633, 0.5196, 0.6075], ["Zn", "2i", 0.1055, 0.6643, 0.8476], ["C", "2i", 0.1177, 0.7694, 0.5439], ["C", "2i", 0.1854, 0.1893, 0.1143], ["C", "2i", 0.2252, 0.8671, 0.4506], ["C", "2i", 0.2209, 0.9976, 0.7289], ["C", "2i", 0.2637, 0.4222, 0.2969], ["C", "2i", 0.3236, 0.0889, 0.629], ["C", "2i", 0.3716, 0.2121, 0.1116], ["C", "2i", 0.4473, 0.4366, 0.2874], ["O", "2i", 0.244, 0.0426, 0.4782], ["O", "2i", 0.4784, 0.2773, 0.2513], ["Cl", "2i", 0.1427, 0.41, 0.7862], ["Cl", "2i", 0.265, 0.7652, 0.0698]], "relaxed_in": "r²SCAN+rVV10", "starting_structure": "a measured one from the Crystallography Open Database"}, "ground_state": {"method": "r²SCAN+rVV10", "program": "dft", "energy_above_hull_meV_per_atom": 162, "magnetic_order": "none"}, "notes_on_the_results": {"notes": ["Every transition is moved up by 1.15 eV, which makes the least direct gap 6.52 eV, as in HSE06. That is also its band gap.", "The transition across r²SCAN+rVV10's least direct gap, at Γ, is weak: its Kane energy 2|p|²/m is 0.21 eV, as a mean over polarisations. The first transition at that point whose mean Kane energy is 1 eV or more lies 0.85 eV higher.", "Some polarisation reaches 1 per μm at 6.55 eV, and at 6.88 eV all of them do, a spread of 0.33 eV. The first polarisation lies at 41° from a and the last at 24° from b, 86° apart.", "Up to 14 eV, the mean ε₂, smoothed by 0.1 eV, has a peak of 3.1 at 12.1 eV.", "The remaining notes are on the crystal's structure and ground state.", "Its volume ends 5% smaller than in the measured structure from which it began. The calculation leaves out thermal and zero-point expansion."]}, "run_times": {"this_property": ["HSE06 single point with band energies (66 atoms, 12 k-points, bands at 6 k-points): 24 s on 32 vCPUs (Intel Xeon).", "r²SCAN+rVV10 single point with independent-particle optics (66 atoms, 36 k-points, 249 bands, k·p interpolation between the k-points): 55 s on 16 vCPUs (AMD EPYC).", "r²SCAN+rVV10 single point with independent-particle optics (66 atoms, 36 k-points, 1 k-point for the optics, 104 empty bands): 40 s on 16 vCPUs (AMD EPYC).", "Together these used 38 vCPU-minutes."]}}